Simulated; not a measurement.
{"formula": "KAgHfS3", "space_group": "P2_1/m", "property": "band gap", "method": {"name": "HSE06, without phonons or spin–orbit coupling, but for the values that name the coupling", "program": "dft", "known_error": "In our tests on nine compounds of Cu with an early transition metal, HSE06 was usually too wide, by 0.3 eV on average, and in two such oxides of Ag it was within 0.25."}, "notes": ["The change that spin–orbit coupling makes to the gap is from HSE06 made self-consistent with it.", "Coordinates of k are in the reciprocal axes of the conventional cell."], "values": {"band_gap_eV": 1.82, "gap_type": "indirect", "valence_top_at": "Γ", "conduction_bottom_at": "zone-boundary point k = (0, 0, 0.5)", "least_direct_gap_eV": 1.87, "least_direct_gap_at": "Γ", "band_gap_with_spin_orbit_eV": 1.82, "least_direct_gap_with_spin_orbit_eV": 1.87}, "structure": {"cell": {"a": 8.317, "b": 3.823, "c": 9.355, "beta": 108.72}, "sites": [["K", "2e", 0.2656, 0.25, 0.2324], ["Ag", "2e", 0.4294, 0.25, 0.8927], ["Hf", "2e", 0.8179, 0.25, 0.3441], ["S", "2e", 0.3735, 0.25, 0.6168], ["S", "2e", 0.7602, 0.25, 0.0647], ["S", "2e", 0.9634, 0.25, 0.6379]], "relaxed_in": "r²SCAN", "starting_structure": "a calculated one, made by putting other elements into a structure from the Materials Project or the Crystallography Open Database and relaxing it with the learned potential PET-OMat"}, "ground_state": {"method": "r²SCAN", "program": "dft", "energy_above_hull_meV_per_atom": 8, "band_gap_eV": 1.24, "band_gap_with_spin_orbit_eV": 1.24, "magnetic_order": "none"}, "run_times": {"this_property": ["HSE06 single point with band energies, 2 runs (12 atoms): 14 s (18 k-points, bands at 1 k-point) and 34 s (70 k-points, bands at 2 k-points) on 16 vCPUs (AMD EPYC).", "HSE06+SOC single point with band energies (12 atoms, 18 k-points, bands at 1 k-point): 63 s on 16 vCPUs (AMD EPYC).", "Together these used 30 vCPU-minutes."]}}